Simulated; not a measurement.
{"series": "A molecule breaks one of a surface atom's bonds (the proton's relay: none; the surface: Ge(100)-(2×1), with one H on each dimer atom; the site: 1; the bond: to *GeH (a dimer bond); the atom's end groups: F; the atom's bonds to the solid: 3)", "what_changes": "the etchant", "about": "These values are gathered from the members' own records, and the series may have further members that aren't given here. A pair of members is compared in the methods that have both. The methods disagree on it if two put it in opposite orders, each by more than any stated margin, and it's otherwise too close to tell if one is within that margin. Signs are counted likewise. A percentage is null where the mean size is within the margin. Agreement between methods doesn't show that they're right.", "quantities": [{"quantity": "the barrier from the lowest earlier minimum on the surface to the saddle, in eV", "methods_and_checks": [{"for": ["F₂"], "about": "Plane-wave PAW DFT on slabs in VASP 6.6.1, with no zero-point terms. A learned potential proposed the structures, r²SCAN+rVV10 converged them, and any other method is a single point on those. Where 17 saddles from the same search were set against experiments, mostly for small molecules on silicon and metals, r²SCAN+rVV10's energy from the gas was off by 0.38 eV on average (70% of their mean size), and too low in 16. Against seven measured activation energies of eliminations from silanes, halodisilanes and germanes in the gas, r²SCAN+rVV10 with zero-point terms was off by 0.18 eV on average (8%), and missed our mark on the changes between like reactions (0.28 eV off, or about 100% of their mean size). On those molecules ωB97M-V (7%) and CCSD(T) (5%) met our marks. The highest step of one atom's removal didn't predict the measured activation energies of eight whole etches of Si and SiO₂, and missed our mark. Three of those, all by halogens or their atoms, had a stage for which no path to a stable product was found, and the other five were off by 0.8 eV on average (about 80%). These checks, and any counts of repeated searches, are from calculations in our DFT code, another code. The quickest 26 of 28 steps that were searched afresh in both codes had the same sort of outcome, though in one a search found only a part of the path. Their r²SCAN+rVV10 barriers and other energies differed by a mean 0.018 eV (under 2%), and by at most 0.05 eV but for two reaction energies (0.13 and 0.28 eV), whose searches probably found different products. The other 2 weren't compared. RPBE has no dispersion term, so can put a state that dispersion binds, as it does a large adsorbed molecule, far too high. The methods' agreement is therefore also counted without it."}, {"for": ["HCl", "HF", "H₂O"], "about": "Plane-wave PAW DFT on slabs in VASP 6.6.1, with no zero-point terms. A learned potential proposed the structures, r²SCAN+rVV10 converged them, and any other method is a single point on those. Where 17 saddles from the same search were set against experiments, mostly for small molecules on silicon and metals, r²SCAN+rVV10's energy from the gas was off by 0.38 eV on average (70% of their mean size), and too low in 16. Against seven measured activation energies of eliminations from silanes, halodisilanes and germanes in the gas, r²SCAN+rVV10 with zero-point terms was off by 0.18 eV on average (8%), and missed our mark on the changes between like reactions (0.28 eV off, or about 100% of their mean size). On those molecules ωB97M-V (7%) and CCSD(T) (5%) met our marks. The highest step of one atom's removal didn't predict the measured activation energies of eight whole etches of Si and SiO₂, and missed our mark. Three of those, all by halogens or their atoms, had a stage for which no path to a stable product was found, and the other five were off by 0.8 eV on average (about 80%). These checks, and any counts of repeated searches, are from calculations in our DFT code, another code. The quickest 26 of 28 steps that were searched afresh in both codes had the same sort of outcome, though in one a search found only a part of the path. Their r²SCAN+rVV10 barriers and other energies differed by a mean 0.018 eV (under 2%), and by at most 0.05 eV but for two reaction energies (0.13 and 0.28 eV), whose searches probably found different products. The other 2 weren't compared. RPBE has no dispersion term, so can put a state that dispersion binds, as it does a large adsorbed molecule, far too high. The methods' agreement is therefore also counted without it. A value “on a cluster” is a hybrid's on the slab, corrected to the named method on a cluster that is cut from it, and so isn't independent of that hybrid's."}], "members": [{"member": "F₂", "note": "No path was found. A search for the etchant's first reaction there has a record of its own. In r²SCAN+rVV10 a rough line to a product, with no converged saddle, rose by 0.14 eV."}, {"member": "HCl", "r²SCAN+rVV10": 1.47, "HSE06-D3(BJ)": 1.59, "rev-vdW-DF2": 1.3, "RPBE": 1.33, "ωB97M-V on a cluster": 1.76}, {"member": "HF", "r²SCAN+rVV10": 1.47, "HSE06-D3(BJ)": 1.55, "rev-vdW-DF2": 1.34, "RPBE": 1.38, "ωB97M-V on a cluster": 1.61}, {"member": "H₂O", "r²SCAN+rVV10": 1.12, "HSE06-D3(BJ)": 1.19, "rev-vdW-DF2": 1.03, "RPBE": 1.15, "ωB97M-V on a cluster": 1.22}], "agreement": {"margin": 0.03, "all methods but RPBE and ωB97M-V on a cluster": {"on_each_member's_sign": {"agree": 3, "disagree": 0}, "on_each_pair's_order": {"agree": 2, "disagree": 1}}, "all methods": {"on_each_member's_sign": {"agree": 3, "disagree": 0}, "on_each_pair's_order": {"agree": 2, "disagree": 1}}, "HSE06-D3(BJ) against r²SCAN+rVV10": {"on_each_member's_sign": {"agree": 3, "disagree": 0}, "on_each_pair's_order": {"agree": 2, "disagree": 0, "too_close_to_tell": 1}, "mean_difference": 0.09, "mean_absolute_difference_as_percent_of_the_mean_size": 6.7, "mean_absolute_difference_in_changes_between_members_as_percent_of_their_mean_size": 14.3}, "rev-vdW-DF2 against r²SCAN+rVV10": {"on_each_member's_sign": {"agree": 3, "disagree": 0}, "on_each_pair's_order": {"agree": 2, "disagree": 0, "too_close_to_tell": 1}, "mean_difference": -0.13, "mean_absolute_difference_as_percent_of_the_mean_size": 9.6, "mean_absolute_difference_in_changes_between_members_as_percent_of_their_mean_size": 22.9}, "RPBE against r²SCAN+rVV10": {"on_each_member's_sign": {"agree": 3, "disagree": 0}, "on_each_pair's_order": {"agree": 2, "disagree": 0, "too_close_to_tell": 1}, "mean_difference": -0.0667, "mean_absolute_difference_as_percent_of_the_mean_size": 6.4, "mean_absolute_difference_in_changes_between_members_as_percent_of_their_mean_size": 48.6}, "ωB97M-V on a cluster against r²SCAN+rVV10": {"on_each_member's_sign": {"agree": 3, "disagree": 0}, "on_each_pair's_order": {"agree": 2, "disagree": 0, "too_close_to_tell": 1}, "mean_difference": 0.177, "mean_absolute_difference_as_percent_of_the_mean_size": 13.1, "mean_absolute_difference_in_changes_between_members_as_percent_of_their_mean_size": 54.3}}}, {"quantity": "the largest rise on the whole way from the reactants to the products, any desorption included, in eV", "methods_and_checks": [{"for": ["F₂"], "about": "Plane-wave PAW DFT on slabs in VASP 6.6.1, with no zero-point terms. A learned potential proposed the structures, r²SCAN+rVV10 converged them, and any other method is a single point on those. Where 17 saddles from the same search were set against experiments, mostly for small molecules on silicon and metals, r²SCAN+rVV10's energy from the gas was off by 0.38 eV on average (70% of their mean size), and too low in 16. Against seven measured activation energies of eliminations from silanes, halodisilanes and germanes in the gas, r²SCAN+rVV10 with zero-point terms was off by 0.18 eV on average (8%), and missed our mark on the changes between like reactions (0.28 eV off, or about 100% of their mean size). On those molecules ωB97M-V (7%) and CCSD(T) (5%) met our marks. The highest step of one atom's removal didn't predict the measured activation energies of eight whole etches of Si and SiO₂, and missed our mark. Three of those, all by halogens or their atoms, had a stage for which no path to a stable product was found, and the other five were off by 0.8 eV on average (about 80%). These checks, and any counts of repeated searches, are from calculations in our DFT code, another code. The quickest 26 of 28 steps that were searched afresh in both codes had the same sort of outcome, though in one a search found only a part of the path. Their r²SCAN+rVV10 barriers and other energies differed by a mean 0.018 eV (under 2%), and by at most 0.05 eV but for two reaction energies (0.13 and 0.28 eV), whose searches probably found different products. The other 2 weren't compared. RPBE has no dispersion term, so can put a state that dispersion binds, as it does a large adsorbed molecule, far too high. The methods' agreement is therefore also counted without it."}, {"for": ["HCl", "HF", "H₂O"], "about": "Plane-wave PAW DFT on slabs in VASP 6.6.1, with no zero-point terms. A learned potential proposed the structures, r²SCAN+rVV10 converged them, and any other method is a single point on those. Where 17 saddles from the same search were set against experiments, mostly for small molecules on silicon and metals, r²SCAN+rVV10's energy from the gas was off by 0.38 eV on average (70% of their mean size), and too low in 16. Against seven measured activation energies of eliminations from silanes, halodisilanes and germanes in the gas, r²SCAN+rVV10 with zero-point terms was off by 0.18 eV on average (8%), and missed our mark on the changes between like reactions (0.28 eV off, or about 100% of their mean size). On those molecules ωB97M-V (7%) and CCSD(T) (5%) met our marks. The highest step of one atom's removal didn't predict the measured activation energies of eight whole etches of Si and SiO₂, and missed our mark. Three of those, all by halogens or their atoms, had a stage for which no path to a stable product was found, and the other five were off by 0.8 eV on average (about 80%). These checks, and any counts of repeated searches, are from calculations in our DFT code, another code. The quickest 26 of 28 steps that were searched afresh in both codes had the same sort of outcome, though in one a search found only a part of the path. Their r²SCAN+rVV10 barriers and other energies differed by a mean 0.018 eV (under 2%), and by at most 0.05 eV but for two reaction energies (0.13 and 0.28 eV), whose searches probably found different products. The other 2 weren't compared. RPBE has no dispersion term, so can put a state that dispersion binds, as it does a large adsorbed molecule, far too high. The methods' agreement is therefore also counted without it. A value “on a cluster” is a hybrid's on the slab, corrected to the named method on a cluster that is cut from it, and so isn't independent of that hybrid's."}], "members": [{"member": "F₂", "note": "No path was found. A search for the etchant's first reaction there has a record of its own. In r²SCAN+rVV10 a rough line to a product, with no converged saddle, rose by 0.14 eV, before any desorption."}, {"member": "HCl", "r²SCAN+rVV10": 1.47, "HSE06-D3(BJ)": 1.59, "rev-vdW-DF2": 1.3, "RPBE": 1.33, "ωB97M-V on a cluster": 1.76}, {"member": "HF", "r²SCAN+rVV10": 1.47, "HSE06-D3(BJ)": 1.55, "rev-vdW-DF2": 1.34, "RPBE": 1.38, "ωB97M-V on a cluster": 1.61}, {"member": "H₂O", "r²SCAN+rVV10": 1.12, "HSE06-D3(BJ)": 1.19, "rev-vdW-DF2": 1.03, "RPBE": 1.15, "ωB97M-V on a cluster": 1.22}], "agreement": {"margin": 0.03, "all methods but RPBE and ωB97M-V on a cluster": {"on_each_member's_sign": {"agree": 3, "disagree": 0}, "on_each_pair's_order": {"agree": 2, "disagree": 1}}, "all methods": {"on_each_member's_sign": {"agree": 3, "disagree": 0}, "on_each_pair's_order": {"agree": 2, "disagree": 1}}, "HSE06-D3(BJ) against r²SCAN+rVV10": {"on_each_member's_sign": {"agree": 3, "disagree": 0}, "on_each_pair's_order": {"agree": 2, "disagree": 0, "too_close_to_tell": 1}, "mean_difference": 0.09, "mean_absolute_difference_as_percent_of_the_mean_size": 6.7, "mean_absolute_difference_in_changes_between_members_as_percent_of_their_mean_size": 14.3}, "rev-vdW-DF2 against r²SCAN+rVV10": {"on_each_member's_sign": {"agree": 3, "disagree": 0}, "on_each_pair's_order": {"agree": 2, "disagree": 0, "too_close_to_tell": 1}, "mean_difference": -0.13, "mean_absolute_difference_as_percent_of_the_mean_size": 9.6, "mean_absolute_difference_in_changes_between_members_as_percent_of_their_mean_size": 22.9}, "RPBE against r²SCAN+rVV10": {"on_each_member's_sign": {"agree": 3, "disagree": 0}, "on_each_pair's_order": {"agree": 2, "disagree": 0, "too_close_to_tell": 1}, "mean_difference": -0.0667, "mean_absolute_difference_as_percent_of_the_mean_size": 6.4, "mean_absolute_difference_in_changes_between_members_as_percent_of_their_mean_size": 48.6}, "ωB97M-V on a cluster against r²SCAN+rVV10": {"on_each_member's_sign": {"agree": 3, "disagree": 0}, "on_each_pair's_order": {"agree": 2, "disagree": 0, "too_close_to_tell": 1}, "mean_difference": 0.177, "mean_absolute_difference_as_percent_of_the_mean_size": 13.1, "mean_absolute_difference_in_changes_between_members_as_percent_of_their_mean_size": 54.3}}}, {"quantity": "the saddle's energy from the gas, in eV", "methods_and_checks": [{"for": ["F₂"], "about": "Plane-wave PAW DFT on slabs in VASP 6.6.1, with no zero-point terms. A learned potential proposed the structures, r²SCAN+rVV10 converged them, and any other method is a single point on those. Where 17 saddles from the same search were set against experiments, mostly for small molecules on silicon and metals, r²SCAN+rVV10's energy from the gas was off by 0.38 eV on average (70% of their mean size), and too low in 16. Against seven measured activation energies of eliminations from silanes, halodisilanes and germanes in the gas, r²SCAN+rVV10 with zero-point terms was off by 0.18 eV on average (8%), and missed our mark on the changes between like reactions (0.28 eV off, or about 100% of their mean size). On those molecules ωB97M-V (7%) and CCSD(T) (5%) met our marks. The highest step of one atom's removal didn't predict the measured activation energies of eight whole etches of Si and SiO₂, and missed our mark. Three of those, all by halogens or their atoms, had a stage for which no path to a stable product was found, and the other five were off by 0.8 eV on average (about 80%). These checks, and any counts of repeated searches, are from calculations in our DFT code, another code. The quickest 26 of 28 steps that were searched afresh in both codes had the same sort of outcome, though in one a search found only a part of the path. Their r²SCAN+rVV10 barriers and other energies differed by a mean 0.018 eV (under 2%), and by at most 0.05 eV but for two reaction energies (0.13 and 0.28 eV), whose searches probably found different products. The other 2 weren't compared. RPBE has no dispersion term, so can put a state that dispersion binds, as it does a large adsorbed molecule, far too high. The methods' agreement is therefore also counted without it."}, {"for": ["HCl", "HF", "H₂O"], "about": "Plane-wave PAW DFT on slabs in VASP 6.6.1, with no zero-point terms. A learned potential proposed the structures, r²SCAN+rVV10 converged them, and any other method is a single point on those. Where 17 saddles from the same search were set against experiments, mostly for small molecules on silicon and metals, r²SCAN+rVV10's energy from the gas was off by 0.38 eV on average (70% of their mean size), and too low in 16. Against seven measured activation energies of eliminations from silanes, halodisilanes and germanes in the gas, r²SCAN+rVV10 with zero-point terms was off by 0.18 eV on average (8%), and missed our mark on the changes between like reactions (0.28 eV off, or about 100% of their mean size). On those molecules ωB97M-V (7%) and CCSD(T) (5%) met our marks. The highest step of one atom's removal didn't predict the measured activation energies of eight whole etches of Si and SiO₂, and missed our mark. Three of those, all by halogens or their atoms, had a stage for which no path to a stable product was found, and the other five were off by 0.8 eV on average (about 80%). These checks, and any counts of repeated searches, are from calculations in our DFT code, another code. The quickest 26 of 28 steps that were searched afresh in both codes had the same sort of outcome, though in one a search found only a part of the path. Their r²SCAN+rVV10 barriers and other energies differed by a mean 0.018 eV (under 2%), and by at most 0.05 eV but for two reaction energies (0.13 and 0.28 eV), whose searches probably found different products. The other 2 weren't compared. RPBE has no dispersion term, so can put a state that dispersion binds, as it does a large adsorbed molecule, far too high. The methods' agreement is therefore also counted without it. A value “on a cluster” is a hybrid's on the slab, corrected to the named method on a cluster that is cut from it, and so isn't independent of that hybrid's."}], "members": [{"member": "F₂", "note": "No path was found. A search for the etchant's first reaction there has a record of its own. In r²SCAN+rVV10 a rough line to a product, with no converged saddle, had its top at +0.02 eV."}, {"member": "HCl", "r²SCAN+rVV10": 1.05, "HSE06-D3(BJ)": 1.16, "rev-vdW-DF2": 0.91, "RPBE": 1.36, "ωB97M-V on a cluster": 1.35}, {"member": "HF", "r²SCAN+rVV10": 0.91, "HSE06-D3(BJ)": 1.07, "rev-vdW-DF2": 0.83, "RPBE": 1.16, "ωB97M-V on a cluster": 1.12}, {"member": "H₂O", "r²SCAN+rVV10": 0.67, "HSE06-D3(BJ)": 0.78, "rev-vdW-DF2": 0.62, "RPBE": 1.11, "ωB97M-V on a cluster": 0.79}], "agreement": {"margin": 0.03, "all methods but RPBE and ωB97M-V on a cluster": {"on_each_member's_sign": {"agree": 3, "disagree": 0}, "on_each_pair's_order": {"agree": 3, "disagree": 0}}, "all methods": {"on_each_member's_sign": {"agree": 3, "disagree": 0}, "on_each_pair's_order": {"agree": 3, "disagree": 0}}, "HSE06-D3(BJ) against r²SCAN+rVV10": {"on_each_member's_sign": {"agree": 3, "disagree": 0}, "on_each_pair's_order": {"agree": 3, "disagree": 0}, "mean_difference": 0.127, "mean_absolute_difference_as_percent_of_the_mean_size": 14.4, "mean_absolute_difference_in_changes_between_members_as_percent_of_their_mean_size": 13.2}, "rev-vdW-DF2 against r²SCAN+rVV10": {"on_each_member's_sign": {"agree": 3, "disagree": 0}, "on_each_pair's_order": {"agree": 3, "disagree": 0}, "mean_difference": -0.09, "mean_absolute_difference_as_percent_of_the_mean_size": 10.3, "mean_absolute_difference_in_changes_between_members_as_percent_of_their_mean_size": 23.7}, "RPBE against r²SCAN+rVV10": {"on_each_member's_sign": {"agree": 3, "disagree": 0}, "on_each_pair's_order": {"agree": 3, "disagree": 0}, "mean_difference": 0.333, "mean_absolute_difference_as_percent_of_the_mean_size": 38.0, "mean_absolute_difference_in_changes_between_members_as_percent_of_their_mean_size": 50.0}, "ωB97M-V on a cluster against r²SCAN+rVV10": {"on_each_member's_sign": {"agree": 3, "disagree": 0}, "on_each_pair's_order": {"agree": 3, "disagree": 0}, "mean_difference": 0.21, "mean_absolute_difference_as_percent_of_the_mean_size": 24.0, "mean_absolute_difference_in_changes_between_members_as_percent_of_their_mean_size": 47.4}}}, {"quantity": "the reaction energy, in eV", "methods_and_checks": [{"for": ["F₂"], "about": "Plane-wave PAW DFT on slabs in VASP 6.6.1, with no zero-point terms. A learned potential proposed the structures, r²SCAN+rVV10 converged them, and any other method is a single point on those. Where 17 saddles from the same search were set against experiments, mostly for small molecules on silicon and metals, r²SCAN+rVV10's energy from the gas was off by 0.38 eV on average (70% of their mean size), and too low in 16. Against seven measured activation energies of eliminations from silanes, halodisilanes and germanes in the gas, r²SCAN+rVV10 with zero-point terms was off by 0.18 eV on average (8%), and missed our mark on the changes between like reactions (0.28 eV off, or about 100% of their mean size). On those molecules ωB97M-V (7%) and CCSD(T) (5%) met our marks. The highest step of one atom's removal didn't predict the measured activation energies of eight whole etches of Si and SiO₂, and missed our mark. Three of those, all by halogens or their atoms, had a stage for which no path to a stable product was found, and the other five were off by 0.8 eV on average (about 80%). These checks, and any counts of repeated searches, are from calculations in our DFT code, another code. The quickest 26 of 28 steps that were searched afresh in both codes had the same sort of outcome, though in one a search found only a part of the path. Their r²SCAN+rVV10 barriers and other energies differed by a mean 0.018 eV (under 2%), and by at most 0.05 eV but for two reaction energies (0.13 and 0.28 eV), whose searches probably found different products. The other 2 weren't compared. RPBE has no dispersion term, so can put a state that dispersion binds, as it does a large adsorbed molecule, far too high. The methods' agreement is therefore also counted without it."}, {"for": ["HCl", "HF", "H₂O"], "about": "Plane-wave PAW DFT on slabs in VASP 6.6.1, with no zero-point terms. A learned potential proposed the structures, r²SCAN+rVV10 converged them, and any other method is a single point on those. Where 17 saddles from the same search were set against experiments, mostly for small molecules on silicon and metals, r²SCAN+rVV10's energy from the gas was off by 0.38 eV on average (70% of their mean size), and too low in 16. Against seven measured activation energies of eliminations from silanes, halodisilanes and germanes in the gas, r²SCAN+rVV10 with zero-point terms was off by 0.18 eV on average (8%), and missed our mark on the changes between like reactions (0.28 eV off, or about 100% of their mean size). On those molecules ωB97M-V (7%) and CCSD(T) (5%) met our marks. The highest step of one atom's removal didn't predict the measured activation energies of eight whole etches of Si and SiO₂, and missed our mark. Three of those, all by halogens or their atoms, had a stage for which no path to a stable product was found, and the other five were off by 0.8 eV on average (about 80%). These checks, and any counts of repeated searches, are from calculations in our DFT code, another code. The quickest 26 of 28 steps that were searched afresh in both codes had the same sort of outcome, though in one a search found only a part of the path. Their r²SCAN+rVV10 barriers and other energies differed by a mean 0.018 eV (under 2%), and by at most 0.05 eV but for two reaction energies (0.13 and 0.28 eV), whose searches probably found different products. The other 2 weren't compared. RPBE has no dispersion term, so can put a state that dispersion binds, as it does a large adsorbed molecule, far too high. The methods' agreement is therefore also counted without it. A value “on a cluster” is a hybrid's on the slab, corrected to the named method on a cluster that is cut from it, and so isn't independent of that hybrid's."}], "members": [{"member": "F₂", "note": "Its own record lists a doubt. A search for the etchant's first reaction there has a record of its own.", "r²SCAN+rVV10": -6.67, "HSE06-D3(BJ)": -6.44, "rev-vdW-DF2": -6.29, "RPBE": -5.65}, {"member": "HCl", "r²SCAN+rVV10": -0.81, "HSE06-D3(BJ)": -0.76, "rev-vdW-DF2": -0.71, "RPBE": -0.18, "ωB97M-V on a cluster": -0.81}, {"member": "HF", "r²SCAN+rVV10": -0.66, "HSE06-D3(BJ)": -0.5, "rev-vdW-DF2": -0.54, "RPBE": -0.16, "ωB97M-V on a cluster": -0.65}, {"member": "H₂O", "r²SCAN+rVV10": -0.3, "HSE06-D3(BJ)": -0.18, "rev-vdW-DF2": -0.19, "RPBE": 0.27, "ωB97M-V on a cluster": -0.3}], "agreement": {"margin": 0.03, "all methods but RPBE and ωB97M-V on a cluster": {"on_each_member's_sign": {"agree": 4, "disagree": 0}, "on_each_pair's_order": {"agree": 6, "disagree": 0}}, "all methods": {"on_each_member's_sign": {"agree": 3, "disagree": 1}, "on_each_pair's_order": {"agree": 5, "disagree": 0, "too_close_to_tell": 1}}, "HSE06-D3(BJ) against r²SCAN+rVV10": {"on_each_member's_sign": {"agree": 4, "disagree": 0}, "on_each_pair's_order": {"agree": 6, "disagree": 0}, "mean_difference": 0.14, "mean_absolute_difference_as_percent_of_the_mean_size": 6.6, "mean_absolute_difference_in_changes_between_members_as_percent_of_their_mean_size": 3.0}, "rev-vdW-DF2 against r²SCAN+rVV10": {"on_each_member's_sign": {"agree": 4, "disagree": 0}, "on_each_pair's_order": {"agree": 6, "disagree": 0}, "mean_difference": 0.177, "mean_absolute_difference_as_percent_of_the_mean_size": 8.4, "mean_absolute_difference_in_changes_between_members_as_percent_of_their_mean_size": 4.4}, "RPBE against r²SCAN+rVV10": {"on_each_member's_sign": {"agree": 3, "disagree": 1}, "on_each_pair's_order": {"agree": 5, "disagree": 0, "too_close_to_tell": 1}, "mean_difference": 0.68, "mean_absolute_difference_as_percent_of_the_mean_size": 32.2, "mean_absolute_difference_in_changes_between_members_as_percent_of_their_mean_size": 8.4}, "ωB97M-V on a cluster against r²SCAN+rVV10": {"on_each_member's_sign": {"agree": 3, "disagree": 0}, "on_each_pair's_order": {"agree": 3, "disagree": 0}, "mean_difference": 0.00333, "mean_absolute_difference_as_percent_of_the_mean_size": 0.6, "mean_absolute_difference_in_changes_between_members_as_percent_of_their_mean_size": 2.0}}}, {"quantity": "the adsorption energy, in eV", "methods_and_checks": ["Plane-wave PAW DFT on slabs in VASP 6.6.1, with no zero-point terms. A learned potential proposed the structures, r²SCAN+rVV10 converged them, and any other method is a single point on those. Where 17 saddles from the same search were set against experiments, mostly for small molecules on silicon and metals, r²SCAN+rVV10's energy from the gas was off by 0.38 eV on average (70% of their mean size), and too low in 16. Against seven measured activation energies of eliminations from silanes, halodisilanes and germanes in the gas, r²SCAN+rVV10 with zero-point terms was off by 0.18 eV on average (8%), and missed our mark on the changes between like reactions (0.28 eV off, or about 100% of their mean size). On those molecules ωB97M-V (7%) and CCSD(T) (5%) met our marks. The highest step of one atom's removal didn't predict the measured activation energies of eight whole etches of Si and SiO₂, and missed our mark. Three of those, all by halogens or their atoms, had a stage for which no path to a stable product was found, and the other five were off by 0.8 eV on average (about 80%). These checks, and any counts of repeated searches, are from calculations in our DFT code, another code. The quickest 26 of 28 steps that were searched afresh in both codes had the same sort of outcome, though in one a search found only a part of the path. Their r²SCAN+rVV10 barriers and other energies differed by a mean 0.018 eV (under 2%), and by at most 0.05 eV but for two reaction energies (0.13 and 0.28 eV), whose searches probably found different products. The other 2 weren't compared. RPBE has no dispersion term, so can put a state that dispersion binds, as it does a large adsorbed molecule, far too high. The methods' agreement is therefore also counted without it. A value “on a cluster” is a hybrid's on the slab, corrected to the named method on a cluster that is cut from it, and so isn't independent of that hybrid's."], "members": [{"member": "HCl", "r²SCAN+rVV10": -0.42, "HSE06-D3(BJ)": -0.44, "rev-vdW-DF2": -0.4, "RPBE": 0.03, "ωB97M-V on a cluster": -0.41}, {"member": "HF", "r²SCAN+rVV10": -0.56, "HSE06-D3(BJ)": -0.49, "rev-vdW-DF2": -0.52, "RPBE": -0.22, "ωB97M-V on a cluster": -0.49}, {"member": "H₂O", "r²SCAN+rVV10": -0.46, "HSE06-D3(BJ)": -0.41, "rev-vdW-DF2": -0.42, "RPBE": -0.04, "ωB97M-V on a cluster": -0.42}], "agreement": {"margin": 0.03, "all methods but RPBE and ωB97M-V on a cluster": {"on_each_member's_sign": {"agree": 3, "disagree": 0}, "on_each_pair's_order": {"agree": 2, "disagree": 0, "too_close_to_tell": 1}}, "all methods": {"on_each_member's_sign": {"agree": 2, "disagree": 0, "too_close_to_tell": 1}, "on_each_pair's_order": {"agree": 2, "disagree": 0, "too_close_to_tell": 1}}, "HSE06-D3(BJ) against r²SCAN+rVV10": {"on_each_member's_sign": {"agree": 3, "disagree": 0}, "on_each_pair's_order": {"agree": 2, "disagree": 0, "too_close_to_tell": 1}, "mean_difference": 0.0333, "mean_absolute_difference_as_percent_of_the_mean_size": 9.7, "mean_absolute_difference_in_changes_between_members_as_percent_of_their_mean_size": 64.3}, "rev-vdW-DF2 against r²SCAN+rVV10": {"on_each_member's_sign": {"agree": 3, "disagree": 0}, "on_each_pair's_order": {"agree": 2, "disagree": 0, "too_close_to_tell": 1}, "mean_difference": 0.0333, "mean_absolute_difference_as_percent_of_the_mean_size": 6.9, "mean_absolute_difference_in_changes_between_members_as_percent_of_their_mean_size": 14.3}, "RPBE against r²SCAN+rVV10": {"on_each_member's_sign": {"agree": 2, "disagree": 0, "too_close_to_tell": 1}, "on_each_pair's_order": {"agree": 3, "disagree": 0}, "mean_difference": 0.403, "mean_absolute_difference_as_percent_of_the_mean_size": 84.0, "mean_absolute_difference_in_changes_between_members_as_percent_of_their_mean_size": 78.6}, "ωB97M-V on a cluster against r²SCAN+rVV10": {"on_each_member's_sign": {"agree": 3, "disagree": 0}, "on_each_pair's_order": {"agree": 2, "disagree": 0, "too_close_to_tell": 1}, "mean_difference": 0.04, "mean_absolute_difference_as_percent_of_the_mean_size": 8.3, "mean_absolute_difference_in_changes_between_members_as_percent_of_their_mean_size": 42.9}}}]}